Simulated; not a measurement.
{"formula": "K3LiAs2O7", "space_group": "C222_1", "property": "electric field gradients and quadrupole couplings", "method": {"name": "r²SCAN", "program": "dft", "known_error": "In our tests on 74 crystals, 83 quadrupole couplings of various elements lay typically 10% from the measured ones, and within 25% four times in five, though small ones can be far off."}, "notes": ["The gradients are for atoms at rest. Vzz is the tensor's principal value of largest size. A coupling is the size of eQVzz/h, for the isotope's tabulated quadrupole moment Q (Stone, IAEA, INDC(NDS)-0833, 2021). A site's number counts its element's sites in the structure's order.", "The remaining notes are on the crystal's structure and ground state.", "The gap in r²SCAN is typically 20 to 30% too narrow, by our tests."], "structure": {"cell": {"a": 6.222, "b": 9.617, "c": 13.626}, "sites": [["K", "4a", 0.1428, 0, 0], ["K", "8c", 0.1247, 0.3407, 0.1246], ["Li", "4b", 0, 0.984, 0.25], ["As", "8c", 0.1401, 0.3114, 0.8479], ["O", "4b", 0, 0.6057, 0.25], ["O", "8c", 0.0276, 0.3191, 0.557], ["O", "8c", 0.1395, 0.0891, 0.3581], ["O", "8c", 0.2001, 0.1486, 0.814]], "relaxed_in": "r²SCAN", "starting_structure": "a guess, made by putting other elements into another crystal's structure, and relaxing or resizing it with learned potentials"}, "values": {"sites": {"K1": {"Vzz_1e21_V_per_m2": 1.32, "asymmetry": 0.39, "isotope": "39K", "quadrupole_coupling_size_MHz": 1.92, "highest_NQR_line_MHz": 0.985}, "K2": {"Vzz_1e21_V_per_m2": 1.96, "asymmetry": 0.76, "isotope": "39K", "quadrupole_coupling_size_MHz": 2.86, "highest_NQR_line_MHz": 1.56}, "Li": {"Vzz_1e21_V_per_m2": 0.066, "asymmetry": 0.26, "isotope": "7Li", "quadrupole_coupling_size_MHz": 0.064, "highest_NQR_line_MHz": 0.032}, "As": {"Vzz_1e21_V_per_m2": 14.7, "asymmetry": 0.14, "Vzz_axis": "towards a neighbouring O", "isotope": "75As", "quadrupole_coupling_size_MHz": 110, "highest_NQR_line_MHz": 55.3}, "O1": {"Vzz_1e21_V_per_m2": 13.3, "asymmetry": 0.7, "isotope": "17O", "quadrupole_coupling_size_MHz": 8.25, "highest_NQR_line_MHz": 2.29}, "O2": {"Vzz_1e21_V_per_m2": 13.2, "asymmetry": 0.04, "isotope": "17O", "quadrupole_coupling_size_MHz": 8.15, "highest_NQR_line_MHz": 2.44}, "O3": {"Vzz_1e21_V_per_m2": 13.0, "asymmetry": 0.03, "isotope": "17O", "quadrupole_coupling_size_MHz": 8.05, "highest_NQR_line_MHz": 2.41}, "O4": {"Vzz_1e21_V_per_m2": 12.9, "asymmetry": 0.11, "isotope": "17O", "quadrupole_coupling_size_MHz": 7.98, "highest_NQR_line_MHz": 2.39}}}, "ground_state": {"method": "r²SCAN", "program": "dft", "energy_above_hull_meV_per_atom": 0, "magnetic_order": "none"}, "notes_on_the_results": {"notes": ["Among the atoms of As, Vzz lies along 4 different directions.", "By Löwdin's projections, As's p orbital along the axis of Vzz holds 0.69 electrons, and the two across it 0.69 each on average. These counts move charge from anions to cations, so they compare only between sites with like neighbours, and to about 0.03 electron. In our tests an imbalance of under 0.2 electron followed the gradient poorly."]}, "run_times": {"this_property": ["r²SCAN single point with electric field gradients (26 atoms, 96 k-points): 20 s on 16 vCPUs (Intel Xeon).", "r²SCAN single point (26 atoms, 96 k-points): 16 s on 16 vCPUs (Intel Xeon).", "Together these used 9.6 vCPU-minutes."]}}